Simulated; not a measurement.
{"formula": "YMo2Fe5Co5", "space_group": "P-1", "property": "relaxed structure and formation energy", "method": {"name": "r²SCAN", "program": "dft", "known_error": "On magnetic metals in our tests, it missed measured formation enthalpies by 0.08 eV per atom and volumes by 2% on average. Its competing phases and elements may have used any of our builds. Put on one zero, their energies agreed within 0.13 meV per atom in nine of ten, but about one magnetic run in fifty ended in another state."}, "notes": ["A learned potential took the relaxation's first steps, and DFT finished it. No distortion of lower symmetry was looked for, except any that an order of spins or orbitals brings, so the crystal may be unstable against one.", "The hull is built from a list of measured and predicted phases of these elements, in the same method. Most of those were relaxed by a learned potential and then loosely by DFT, which in a few left the potential's cell as it was.", "In our tests the cohesive energies of 22 transition metals missed by 0.4 eV per atom on average, and a compound carries its elements' errors in proportion.", "The states at the Fermi level are averaged over about 0.1 eV.", "A label such as Fe1 counts that element's sites, in the structure's order.", "Our list of phases has no other structure of this formula, so none was compared.", "The relaxed crystal is itself among the listed phases, one from the Materials Project.", "r²SCAN puts the magnetic metals Cr, Fe and Co too low in energy beside many of their compounds, so one that has been made can seem unstable, most of all where that element is among its competing phases. In our tests, the formation energies of CoSb, Co₂P, Zr₂Co, HfCo₂, FeGe, FeSi and Cr₃Si lay about 0.1 to 0.2 eV per atom above measured ones, but those of Pt's alloys with Cr or Fe (CrPt₃, FePt, FePt₃ and Fe₃Pt) lay about as far below.", "r²SCAN can give a metal moments that are too large, or that the real one lacks, and can choose the wrong order."], "structure": {"cell": {"a": 4.727, "b": 6.502, "c": 6.456, "alpha": 82.69, "beta": 68.58, "gamma": 69.07}, "sites": [["Y", "1a", 0, 0, 0], ["Mo", "2i", 0.3599, 0.6377, 0.6401], ["Fe", "1b", 0, 0, 0.5], ["Fe", "1e", 0.5, 0.5, 0], ["Fe", "1f", 0.5, 0, 0.5], ["Fe", "2i", 0.0038, 0.3585, 0.6438], ["Co", "1c", 0, 0.5, 0], ["Co", "2i", 0.2708, 0.2287, 0.2268], ["Co", "2i", 0.4981, 0.782, 0.218]], "relaxed_in": "r²SCAN", "before_relaxation": {"source": "a calculated one from the Materials Project", "space_group": "P-1", "cell": {"a": 4.692, "b": 6.452, "c": 6.47, "alpha": 82.59, "beta": 68.76, "gamma": 69.17}, "sites": [["Y", "1a", 0, 0, 0], ["Mo", "2i", 0.3558, 0.6421, 0.644], ["Fe", "1b", 0, 0, 0.5], ["Fe", "1e", 0.5, 0.5, 0], ["Fe", "1f", 0.5, 0, 0.5], ["Fe", "2i", 0.0002, 0.3586, 0.6431], ["Co", "1c", 0, 0.5, 0], ["Co", "2i", 0.2764, 0.2242, 0.2233], ["Co", "2i", 0.4991, 0.7809, 0.2198]]}}, "values": {"formation_energy_eV_per_atom": 0.013, "energy_above_hull_meV_per_atom": 181, "cohesive_energy_eV_per_atom": 4.78, "band_gap_eV": 0.0, "states_at_fermi_level_per_eV_per_atom": 0.82, "unenhanced_sommerfeld_coefficient_mJ_per_K2_per_mol_of_atoms": 1.93, "density_g_per_cm3": 8.23, "volume_Å3_per_atom": 13.27, "magnetic_order": "ferromagnetic", "kind_of_order_is_decided_in_this_method": true, "net_moment_μB_per_formula_unit": 19.92, "dimensions_of_bonding": 3, "is_polar": false, "nearest_neighbours_Å": {"Fe–Co": 2.36, "Fe–Fe": 2.36, "Mo–Mo": 2.37, "Y–Co": 3.01}, "neighbours": {"Y": "10 Co at 3.01 to 3.25 Å, 8 Fe (2 at 3.06, 4 at 3.23 and 2 at 3.27 Å) and 2 Mo at 3.08 Å", "Mo": "1 Mo at 2.37 Å, 5 Co at 2.60 to 2.69 Å, 7 Fe at 2.61 to 2.94 Å and 1 Y at 3.08 Å", "Fe1 and Fe3": "4 Fe at 2.36 to 2.62 Å, 4 Co at 2.45 to 2.46 Å, 2 Mo at 2.63 to 2.64 Å and 2 Y at 3.23 Å [icosahedron]", "Fe2": "6 Co (2 at 2.36 and 4 at 2.45 Å), 2 Fe at 2.60 Å, 2 Mo at 2.61 Å and 2 Y at 3.27 Å [icosahedron]", "Fe4": "4 Fe (1 at 2.44, 1 at 2.60 and 2 at 2.62 Å), 5 Co at 2.58 to 2.66 Å, 4 Mo at 2.88 to 2.94 Å and 1 Y at 3.06 Å", "Co1": "4 Fe (2 at 2.36 and 2 at 2.58 Å), 4 Co (2 at 2.45 and 2 at 2.47 Å), 2 Mo at 2.60 Å and 2 Y at 3.25 Å [icosahedron]", "Co2 and Co3": "5 Fe at 2.45 to 2.66 Å, 3 Co at 2.45 to 2.71 Å, 2 Mo at 2.62 to 2.69 Å and 2 Y at 3.01 to 3.07 Å [distorted icosahedron]"}, "lowest_mixture_of_other_formulas": [{"formula": "FeCo", "space_group": "Pm-3m", "share_of_atoms": 0.769, "formation_energy_eV_per_atom": -0.219, "structure_is_from": "the Materials Project"}, {"formula": "Mo", "share_of_atoms": 0.154}, {"formula": "Y", "share_of_atoms": 0.077}], "energy_above_that_mixture_meV_per_atom": 181}, "notes_on_the_results": {"notes": ["The formation energy is relative to hcp Y (ferromagnetic in r²SCAN, unlike the real metal; the moments lower that metal by about 40 meV per Y atom), bcc Mo, ferromagnetic bcc Fe and ferromagnetic fcc Co (lower in r²SCAN than its usual form)."]}, "run_times": {"relaxation_and_ground_state": ["The learned potential PET-OMat, first guess at the structure, which DFT may not use (13 atoms): 18 s on 4 vCPUs (Intel Xeon).", "r²SCAN single point, 14 runs: from 23 s (13 atoms, 324 k-points, light settings) to 6.0 min (26 atoms, 162 k-points, spin-polarised, light settings) on 4 vCPUs, summing to 29 min.", "r²SCAN single point, 5 runs (26 atoms, 162 k-points, spin-polarised, light settings): 45 s to 2.6 min each on 16 vCPUs, summing to 7.5 min.", "r²SCAN single point, 2 runs (spin-polarised): 5 s (13 atoms, 540 k-points) and 7 s (26 atoms, 270 k-points) on one H100 GPU.", "r²SCAN relaxation, 2 runs (spin-polarised, 7 steps): 85 s (13 atoms, 280 k-points) and 3.5 min (26 atoms, 108 k-points) on 16 vCPUs (Intel Xeon).", "r²SCAN relaxation (13 atoms, 280 k-points, spin-polarised, 7 steps): 7 s on one H100 GPU.", "r²SCAN single point, with its SCF unconverged, 11 runs (13 atoms, 324 k-points, spin-polarised, light settings): 10 to 33 min each on 4 vCPUs, summing to 4.3 h.", "r²SCAN single point, with its SCF unconverged, 17 runs (spin-polarised, light settings): from 2.8 min (13 atoms, 324 k-points) to 10 min (26 atoms, 162 k-points) on 16 vCPUs, summing to 96 min.", "r²SCAN single point, 15 runs (spin-polarised, light settings): from 2.0 min (13 atoms, 324 k-points) to 4.7 min (26 atoms, 162 k-points) on one H100 GPU, summing to 49 min.", "r²SCAN single point, 16 runs (spin-polarised, light settings): from 2.1 min (13 atoms, 324 k-points) to 14 min (26 atoms, 162 k-points) on 32 vCPUs, summing to 72 min.", "r²SCAN single point with band energies, 2 runs (13 atoms, 540 k-points, bands at 329 k-points, spin-polarised): 65 s to 3.0 min each on 16 vCPUs.", "Together these used 87 vCPU-hours and 49 min of an H100."]}}